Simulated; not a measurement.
{"formula": "Ca6AgGa2", "space_group": "P4_2/mnm", "property": "relaxed structure and formation energy", "method": {"name": "r²SCAN", "program": "dft", "known_error": "On alloys and other crystals with few anions or none in our tests, it missed measured formation enthalpies by 0.05 eV per atom and volumes by 1.5% on average. Its competing phases and elements may have used any of our builds. Put on one zero, their energies agreed within 0.13 meV per atom in nine of ten, but about one magnetic run in fifty ended in another state."}, "notes": ["A learned potential took the relaxation's first steps, and DFT finished it. No distortion of lower symmetry was looked for, except any that an order of spins or orbitals brings, so the crystal may be unstable against one.", "The hull is built from a list of measured and predicted phases of these elements, in the same method. Most of those were relaxed by a learned potential and then loosely by DFT, which in a few left the potential's cell as it was.", "In our tests the cohesive energies of 22 transition metals missed by 0.4 eV per atom on average, and a compound carries its elements' errors in proportion.", "The states at the Fermi level are averaged over about 0.1 eV.", "A label such as Ca1 counts that element's sites, in the structure's order.", "The formation energy is relative to fcc Ca, fcc Ag and α-Ga.", "Our list of phases has no other structure of this formula, so none was compared."], "structure": {"cell": {"a": 10.041, "c": 5.247}, "sites": [["Ca", "4f", 0.3817, 0.3817, 0], ["Ca", "8i", 0.0335, 0.301, 0], ["Ag", "2a", 0, 0, 0], ["Ga", "4g", 0.287, 0.713, 0]], "relaxed_in": "r²SCAN", "before_relaxation": {"source": "a calculated one from the Alexandria database", "space_group": "P4_2/mnm", "cell": {"a": 10.074, "c": 5.272}, "sites": [["Ca", "4f", 0.3808, 0.3808, 0], ["Ca", "8i", 0.0337, 0.3034, 0], ["Ag", "2a", 0, 0, 0], ["Ga", "4g", 0.2872, 0.7128, 0]]}}, "values": {"formation_energy_eV_per_atom": -0.308, "energy_above_hull_meV_per_atom": 45, "cohesive_energy_eV_per_atom": 2.65, "band_gap_eV": 0.0, "states_at_fermi_level_per_eV_per_atom": 0.33, "unenhanced_sommerfeld_coefficient_mJ_per_K2_per_mol_of_atoms": 0.77, "density_g_per_cm3": 3.06, "volume_Å3_per_atom": 29.39, "magnetic_order": "none", "dimensions_of_bonding": 3, "is_polar": false, "nearest_neighbours_Å": {"Ca–Ag": 3.04, "Ca–Ga": 3.22}, "neighbours": {"Ca1": "2 Ag at 3.12 Å, 7 Ca (1 at 3.36, 4 at 3.55 and 2 at 3.59 Å) and 4 Ga (2 at 3.46 and 2 at 3.55 Å)", "Ca2": "1 Ag at 3.04 Å, 3 Ga (1 at 3.22 and 2 at 3.30 Å) and 8 Ca at 3.55 to 3.89 Å", "Ag": "8 Ca (4 at 3.04 and 4 at 3.12 Å) [cube]", "Ga": "10 Ca at 3.22 to 3.55 Å"}, "lowest_mixture_of_other_formulas": [{"formula": "Ca28Ga11", "space_group": "Imm2", "share_of_atoms": 0.762, "formation_energy_eV_per_atom": -0.362, "structure_is_from": "the Materials Project"}, {"formula": "CaAg", "space_group": "Cmcm", "share_of_atoms": 0.222, "formation_energy_eV_per_atom": -0.306, "structure_is_from": "the Materials Project"}, {"formula": "Ca8Ga7", "space_group": "P2_13", "share_of_atoms": 0.015, "formation_energy_eV_per_atom": -0.519, "structure_is_by_analogy": true}], "energy_above_that_mixture_meV_per_atom": 45}, "notes_on_the_results": {"notes": ["No lower state came from starting with parallel or opposed spins."]}, "run_times": {"relaxation_and_ground_state": ["The learned potential PET-MAD, first guess at the structure, which DFT may not use (18 atoms): 11 s on 4 vCPUs (AMD EPYC).", "r²SCAN single point, 2 runs (18 atoms): 21 s (72 k-points, light settings) and 36 s (24 k-points, spin-polarised) on 4 vCPUs (Intel Xeon).", "r²SCAN single point, 9 runs (18 atoms): from 14 s (180 k-points) to 78 s (72 k-points, spin-polarised, light settings) on 16 vCPUs (Intel Xeon), summing to 4.9 min.", "r²SCAN relaxation (18 atoms, 72 k-points, 4 steps): 11 s on 16 vCPUs (Intel Xeon).", "r²SCAN single point with band energies (18 atoms, 80 k-points, bands at 72 k-points): 26 s on 16 vCPUs (Intel Xeon).", "Together these used 92 vCPU-minutes."]}}